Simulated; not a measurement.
{"formula": "NiS", "space_group": "R3m", "property": "relaxed structure and ground state", "method": {"name": "optB88-vdW", "program": "VASP 6.6.1", "in_general": "The crystal is relaxed with density functional theory in VASP, a plane-wave PAW code, using optB88-vdW, a nonlocal van der Waals functional, with spin. DFT starts from a learned potential's guess (PET-MAD or PET-OMat) where that lies near the starting structure, and from the starting structure too where the guess goes far. A few collinear magnetic orders are tried wherever a moment survives, and the relaxation keeps the starting symmetry unless such an order lowers it. All this is at 0 K, for perfectly ordered crystals, without zero-point energy, spin–orbit coupling or a Hubbard U. VASP gives the energies, forces and stresses, and our own optimiser moves the atoms and the cell, with the stress corrected for the finite cutoff."}, "values": {"volume_Å3_per_atom": 13.99, "density_g_per_cm3": 5.39, "formation_energy_eV_per_atom": -0.43, "band_gap_eV": 0.0, "magnetic_order": "none"}, "structure": {"cell": {"a": 9.59, "c": 3.162}, "sites": [["Ni", "9b", 0.0879, 0.9121, 0], ["S", "9b", 0.2211, 0.7789, 0.1428]], "relaxed_in": "optB88-vdW", "starting_structure": "a measured one from the Crystallography Open Database", "before_relaxation": {"space_group": "R3m", "cell": {"a": 9.607, "c": 3.143}, "sites": [["Ni", "9b", 0.0877, 0.9123, 0], ["S", "9b", 0.2211, 0.7789, 0.1421]]}}, "measured": ["Measured at an unlisted temperature: a = 9.607 Å and c = 3.143 Å (Grice and Ferguson, The Canadian Mineralogist 12, 248, 1974; COD 9004078). The relaxed volume is 0.2% larger. In the measured cell, the relaxed fractional coordinates put every atom within 0.01 Å of its measured place."], "notes_on_the_results": {"notes": ["Relaxed NiS: space group R3m, 6 atoms in the primitive cell, 13.99 Å³ per atom, 5.39 g/cm³", "Neighbours: Ni has 5 S (1 at 2.26, 2 at 2.27 and 2 at 2.37 Å) and 2 Ni at 2.53 Å. S has 5 Ni (1 at 2.26, 2 at 2.27 and 2 at 2.37 Å).", "Formation energy: −0.430 eV per atom, from ferromagnetic fcc Ni (space group Fm-3m) and orthorhombic S₈ (space group Fddd).", "Magnetism: no moments. No lower state came from starting with parallel or opposed spins.", "Band gap (optB88-vdW): none, so it is a metal. The density of states at the Fermi level, averaged over about 0.1 eV, is 0.53 per eV per atom."]}, "run_times": {"this_calculation": ["VASP, optB88-vdW single point, 11 runs: from 38 s (6 atoms, 360 k-points, light settings) to 3.4 min (12 atoms, 180 k-points, spin-polarised, light settings) on 16 vCPUs, summing to 20 min.", "The learned potential PET-OMat, finite-difference Hessian to precondition DFT's relaxation (6 atoms): 11 s on 4 vCPUs (AMD EPYC).", "VASP, optB88-vdW relaxation (6 atoms, 250 k-points, 4 steps): 2.6 min on 16 vCPUs (AMD EPYC).", "VASP, optB88-vdW single point with band energies (6 atoms, 512 k-points, bands at 184 k-points): 2.3 min on 16 vCPUs (AMD EPYC).", "Together these used 6.6 vCPU-hours."]}}